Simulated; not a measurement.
{"title": "I₂ breaking the Ge–Ge back bond of (*Ge)₂GeI₂, on Ge(111), with one H on each top Ge atom (after 1 HI)", "sort": "cleavage of a back bond", "process": "chemical etching, by neutral molecules or atoms in a vacuum, with no ions, light or solvent", "equation": "(*Ge)₂GeI₂ + I₂(g) → (*Ge)GeI₃ + *GeI", "notation": "A star marks an atom that is bound to the rest of the solid, a dot a dangling bond, and (g) one molecule or atom in the gas.", "surface": "Ge(111), with one H on each top Ge atom. On the reacting Ge atom, I took the place of H. The surface had already been through (*Ge)₃GeI + HI(g) → (*Ge)₂GeI₂ + *GeH. Each earlier step gave the lowest such product that a search found, whatever its barrier.", "molecules": ["I₂, iodine"], "series": [{"series": "A molecule breaks one of a surface atom's bonds (the proton's relay: none; the surface: Ge(111), with one H on each top Ge atom; the site: 1; the bond: to *Ge (a back bond); the atom's end groups: I₂; the atom's bonds to the solid: 2; the earlier steps: 1 × HI)", "what_changes": "the etchant", "here": "I₂"}, {"series": "A molecule breaks one of a surface atom's bonds (the etchant: I₂; the proton's relay: none; the atom's end groups: I₂; the atom's bonds to the solid: 2; the earlier steps: 1 × HI; the kind of bond: one to the solid)", "what_changes": "the surface and its site, and where an atom has unlike bonds the one that breaks", "here": "Ge(111), with one H on each top Ge atom; site 1; (*Ge)₂GeI₂; bond to *Ge (a back bond)"}, {"series": "A molecule breaks one of a surface atom's bonds (the etchant: I₂; the proton's relay: none; the surface: Ge(111), with one H on each top Ge atom; the site: 1; the atom's end groups at first: I; the kind of bond: one to the solid; the earlier steps' gas: HI)", "what_changes": "the number of earlier steps on that atom", "here": "1, (*Ge)₂GeI₂, bond to *Ge (a back bond)"}, {"series": "A molecule breaks one of a surface atom's bonds (the etchant: X₂; the proton's relay: none; the surface: Ge(111), with one H on each top Ge atom; the site: 1; the bond: to *Ge (a back bond); the atom's end groups: X₂; the atom's bonds to the solid: 2; the earlier steps: 1 × HX)", "what_changes": "the halogen X", "here": "I"}], "method": {"slab": "The slab was cut from the bulk crystal, with 3 bilayers and an H-capped back. The lowest bilayer and its H are held. For this record DFT relaxed all but the 27 held atoms of the slab's 74 (Ge₅₄H₁₈I₂), in a periodic cell of 12.00 by 12.00 Å at 120° (1.25 nm²) that is 27.5 Å high.", "dft": "Plane-wave PAW DFT, with a cutoff of 510 eV (around which the plane waves fade out), a 2×2 mesh of k-points shifted from Γ by 0.5 and 0.5 of a step, Gaussian smearing of 0.01 eV and a dipole correction. Each gas is one molecule in a box, at the same cutoff. Structures were converged on r²SCAN+rVV10's own forces, to 0.03 eV/Å unless a doubt says otherwise, by our optimiser, in which a learned potential only chooses the next point. Each energy is then a single point with a search for lower electronic states, magnetic ones included. The values in HSE06-D3(BJ), rev-vdW-DF2 and RPBE are such single points on r²SCAN+rVV10's structures, and not those methods' own minima or saddles. RPBE has no dispersion term, so can put a state that dispersion binds, as it does a large adsorbed molecule, far too high.", "search": "Paths were searched with the potential PET-MAD (PET-MAD-S 1.6, learned from r²SCAN without spin), with D3(BJ) added. From 2 choices of reacting atoms it relaxed 80 poses with the bonds half made, tried to climb from 2 of them to saddles, and drove the bonds from 26 other starts, and found 0 paths. One of the lowest paths was then tried in DFT. Each saddle has a negative curvature in DFT, and was followed down on both sides. A lower path, or another reaction altogether, may exist. Any barrier between the gas and the path's start wasn't searched for in DFT. Beside those counts, a second search from 22 new starts, with another learned potential, offered DFT one further path. The path that is given came from it. Paths that begin after some other reaction were refused. That was so for 1 of the first search's tries, so another reaction may come first. The lowest product was also sought by a second search, from new starts.", "clusters": "A value “on a cluster” is the slab's in HSE06-D3(BJ), plus the named method's less HSE06-D3(BJ)'s on H18Ge10I4, which is cut from each structure around the reacting atoms, with H on its 16 cut bonds. A gas is its own cluster. Those runs are the DFT code's, all-electron and scalar-relativistic, with the functionals in x2c-TZVPPall with added diffuse functions, and with no counterpoise correction. Whatever the cluster leaves out, such as most of a molecule's binding by dispersion, stays the hybrid's. As a test of the cut, the change from r²SCAN+rVV10 to HSE06-D3(BJ) in the barrier differs by 0.03 eV between cluster and slab, or 2% of that value.", "zero_point_terms": "They are harmonic, from the vibrations of 12 atoms at and around the reacting bonds, with all the others held.", "warnings": "The optimiser's points go through the program's interface for dynamics, which can warn of a trajectory's energy whenever the search jumps to an unrelated structure. A real change of electronic state at a given structure shows against its single point, and is then listed as a doubt."}, "known_errors": ["Where 17 saddles from the same search were set against experiments, mostly for small molecules on silicon and metals, r²SCAN+rVV10's energy from the gas was off by 0.38 eV on average (70% of their mean size), and too low in 16. Against seven measured activation energies of eliminations from silanes, halodisilanes and germanes in the gas, r²SCAN+rVV10 with zero-point terms was off by 0.18 eV on average (8%), and missed our mark on the changes between like reactions (0.28 eV off, or about 100% of their mean size). On those molecules ωB97M-V (7%) and CCSD(T) (5%) met our marks. The highest step of one atom's removal didn't predict the measured activation energies of eight whole etches of Si and SiO₂, and missed our mark. Three of those, all by halogens or their atoms, had a stage for which no path to a stable product was found, and the other five were off by 0.8 eV on average (about 80%).", "In a random 44 steps with a whole barrier, a harder search from another seed moved that by a mean 0.04 eV (3%), and lowered no highest saddle by over 0.05 eV, but in two it found only a barrier 0.3 or 0.5 eV (5 or 48%) higher. Of eight with a partial or stray path, it lowered one by 1.05 eV (75% of those barriers' mean). Of 11 with no barrier, it gave a saddle in one. ", "Energies are electronic ones, extrapolated to no smearing, with no zero-point, thermal or entropy terms and no spin–orbit coupling. They hold for this slab and coverage, and the slab's size wasn't varied for this case.", "A surface that earlier steps prepared may not be in its lowest form. "], "doubts": ["In this step both of the molecule's halves form new bonds. A step in which one atom is taken and the rest escapes as a radical wasn't searched, and may be easier.", "Some of these results are doubtful; see the notes after them."], "reacting_bonds": {"mechanism_searched": "The reacting Ge atom gains I, and the Ge atom from which it parts gains I.", "site_and_mechanism": "directly", "bonds_to_form": ["Ge46–I75", "Ge40–I76"], "bonds_to_break": ["I75–I76", "Ge46–Ge40"]}, "outcome": "Three saddles were found on the path.", "values": [{"quantity": "barrier, with further reactions", "definition": "The energy of saddle 3 less that of the path's start. It's the path's largest rise from a minimum to a later saddle. Each method takes its own largest such value, among the sound states that it calculated, so in rev-vdW-DF2 it's from the path's start to saddle 2; and in ωB97M-V on a cluster it's from the path's start to saddle 1. It isn't that of the equation as written, since other bonds have changed too (in saddle 3, Ge31–Ge40 parted or parting).", "eV": {"r²SCAN+rVV10": 1.45, "HSE06-D3(BJ)": 1.52, "rev-vdW-DF2": 1.19, "RPBE": 1.37, "ωB97M-V on a cluster": 1.83}, "agreement": "The slab's 3 methods with dispersion span 0.33 eV, or 23% of r²SCAN+rVV10's value.", "zero_point_term_to_add_eV": {"r²SCAN+rVV10": -0.03}}, {"quantity": "saddle's energy from the gas, with further reactions", "definition": "The energy of saddle 3 less that of the reactants apart. It's negative where the saddle lies below the gas's level. Each method takes its own largest such value, among the sound states that it calculated, so in rev-vdW-DF2 it's from the reactants apart to saddle 2; and in ωB97M-V on a cluster it's from the reactants apart to saddle 1. It isn't that of the equation as written, since other bonds have changed too (in saddle 3, Ge31–Ge40 parted or parting).", "eV": {"r²SCAN+rVV10": 0.82, "HSE06-D3(BJ)": 0.73, "rev-vdW-DF2": 0.56, "RPBE": 1.37, "ωB97M-V on a cluster": 1.26}, "agreement": "The slab's 3 methods with dispersion agree on the sign, and span 0.26 eV, or 32% of r²SCAN+rVV10's value. RPBE, without dispersion, has the same sign as r²SCAN+rVV10.", "zero_point_term_to_add_eV": {"r²SCAN+rVV10": -0.01}}, {"quantity": "reverse barrier, with further reactions", "definition": "The energy of saddle 3 less that of the path's end. It's the largest such rise on the way back from the path's end. Each method takes its own largest such value, among the sound states that it calculated, so in rev-vdW-DF2 it's from the path's end to saddle 2; and in ωB97M-V on a cluster it's from the path's end to saddle 1. It isn't that of the equation as written, since other bonds have changed too (in saddle 3, Ge31–Ge40 parted or parting; in the path's end, Ge31–Ge40 parted).", "eV": {"r²SCAN+rVV10": 0.37, "HSE06-D3(BJ)": 0.3, "rev-vdW-DF2": 0.54, "RPBE": 0.8, "ωB97M-V on a cluster": 0.65}, "agreement": "The slab's 3 methods with dispersion span 0.24 eV, or 65% of r²SCAN+rVV10's value.", "zero_point_term_to_add_eV": {"r²SCAN+rVV10": 0.0}}, {"quantity": "largest rise, with further reactions", "definition": "Each method's own largest rise from one state to a later one, between the reactants and the products, among the states that it calculated. In r²SCAN+rVV10 it's from the path's start to saddle 3. It isn't that of the equation as written, since other bonds have changed too (in saddle 3, Ge31–Ge40 parted or parting).", "eV": {"r²SCAN+rVV10": 1.45, "HSE06-D3(BJ)": 1.52, "rev-vdW-DF2": 1.19, "RPBE": 1.37, "ωB97M-V on a cluster": 1.83}, "agreement": "The slab's 3 methods with dispersion span 0.33 eV, or 23% of r²SCAN+rVV10's value.", "zero_point_term_to_add_eV": {"r²SCAN+rVV10": -0.03}}, {"quantity": "adsorption energy", "definition": "The energy of the path's start less that of the reactants apart. It's negative where the gas binds, before it reacts. Only places near the reacting sites were searched.", "eV": {"r²SCAN+rVV10": -0.63, "HSE06-D3(BJ)": -0.78, "rev-vdW-DF2": -0.62, "RPBE": 0.0, "ωB97M-V on a cluster": -0.57}, "agreement": "The slab's 3 methods with dispersion agree on the sign, and span 0.16 eV, or 25% of r²SCAN+rVV10's value.", "zero_point_term_to_add_eV": {"r²SCAN+rVV10": 0.01}}, {"quantity": "reaction energy, with further reactions", "definition": "The energy of the path's end less that of the reactants apart. It's negative where the step releases energy. The product is the minimum in which this path ends, and may not be the lowest. It isn't that of the equation as written, since other bonds have changed too (in the path's end, Ge31–Ge40 parted).", "eV": {"r²SCAN+rVV10": 0.44, "HSE06-D3(BJ)": 0.44, "rev-vdW-DF2": 0.03, "RPBE": 0.57, "ωB97M-V on a cluster": 0.61}, "agreement": "The slab's 3 methods with dispersion agree on the sign, and span 0.41 eV, or 93% of r²SCAN+rVV10's value. RPBE, without dispersion, has the same sign as r²SCAN+rVV10.", "zero_point_term_to_add_eV": {"r²SCAN+rVV10": -0.01}}], "notes": ["No rate is given, since the barrier or the vibrations that were calculated don't support one.", "HSE06-D3(BJ)'s values, and those on a cluster that build on them, are less sure, since the program warned of saddle 3 (dispersion reference change)."], "states": {"about": "All of these are r²SCAN+rVV10's, unless a key names another method. An atom's number is its place in the cell, and a bonded neighbour is any atom within about 1.3 times the sum of the covalent radii, which at a saddle can be a mere contact. Energies count from the surface before the step, with any arriving gas far away. An imaginary wavenumber is from DFT's curvature along a direction that the optimiser's model gave, so its size is a lower limit. Stiff vibrations are the harmonic ones above 1300 cm⁻¹, of the atoms around the reacting bonds alone. Bader's charges are left out where their basins were doubtful, and on a slab with covalent bonds between like atoms, where their signs can mislead. Löwdin's are on another scale, and are too positive by the electrons that their orbitals miss, as their mean shows. A slab's gap and edges are those of the whole thin slab at its k-points, surface states and underside included, so they aren't the material's own. Those points omit Γ, so they can overstate even the slab's gap, and serve only to compare states. Where a molecule has no bound empty level, its LUMO is a state of its box. The dipole is the whole cell's, and is positive where its positive end is on top.", "in_order": [{"state": "the surface before the step", "is": "a minimum", "lengths_Å": {"Ge46–Ge40": 2.51}, "stiff_vibrations_per_cm": [2052, 2099], "bonded_neighbours_Å": {"Ge40": "Ge50 2.44, Ge49 2.44, Ge46 2.51, Ge31 2.51", "Ge46": "Ge40 2.51, Ge39 2.51, I73 2.58, I72 2.63"}, "loewdin_charges_e": {"Ge40": 0.01, "Ge46": 0.22, "mean of all atoms": 0.03}, "gap_eV": {"r²SCAN+rVV10": 1.03, "HSE06-D3(BJ)": 1.42}, "band_edges_from_the_vacuum_eV": {"r²SCAN+rVV10": {"highest_filled": -5.13, "lowest_empty": -4.1}, "HSE06-D3(BJ)": {"highest_filled": -5.31, "lowest_empty": -3.89}}, "dipole_e_Å": -0.3}, {"state": "the arriving gas", "is": "a molecule of I₂", "lengths_Å": {"I75–I76": 2.67}, "bonded_neighbours_Å": {"I75": "I76 2.67", "I76": "I75 2.67"}, "loewdin_charges_e": {"I75": 0.04, "I76": 0.04, "mean of all atoms": 0.04}, "homo_lumo_gap_eV": {"r²SCAN+rVV10": 2.19, "HSE06-D3(BJ)": 2.99}}, {"state": "the path's start", "is": "a minimum", "energy_eV": -0.63, "lengths_Å": {"Ge46–I75": 4.31, "Ge40–I76": 5.86, "I75–I76": 2.77, "Ge46–Ge40": 2.51}, "stiff_vibrations_per_cm": [2100, 2117], "bonded_neighbours_Å": {"Ge40": "Ge50 2.44, Ge49 2.44, Ge46 2.51, Ge31 2.52", "Ge46": "Ge40 2.51, Ge39 2.51, I73 2.58, I72 2.73", "I75": "I76 2.77, I72 3.19", "I76": "I75 2.77"}, "loewdin_charges_e": {"Ge40": 0.02, "Ge46": 0.22, "I75": 0.02, "I76": -0.13, "mean of all atoms": 0.03}, "gap_eV": {"r²SCAN+rVV10": 0.97, "HSE06-D3(BJ)": 1.36}, "dipole_e_Å": -0.55, "other_bonds_since_the_reactants": "I72–I75 formed"}, {"state": "saddle 1", "is": "a saddle", "energy_eV": 0.69, "lengths_Å": {"Ge46–I75": 2.97, "Ge40–I76": 5.59, "I75–I76": 2.82, "Ge46–Ge40": 3.32}, "angles_deg": {"I76–I75–Ge46": 169, "Ge40–Ge46–I75": 75, "I75–I76–Ge40": 39, "Ge46–Ge40–I76": 76}, "imaginary_wavenumber_per_cm": 39, "stiff_vibrations_per_cm": [2097, 2100], "bonded_neighbours_Å": {"Ge40": "Ge49 2.43, Ge50 2.44, Ge31 2.49", "Ge46": "I73 2.60, I72 2.63, I75 2.97, Ge39 2.70", "I75": "I76 2.82, Ge46 2.97", "I76": "I75 2.82"}, "loewdin_charges_e": {"Ge40": 0.08, "Ge46": 0.09, "I75": 0.05, "I76": -0.14, "mean of all atoms": 0.03}, "gap_eV": {"r²SCAN+rVV10": 0.29, "HSE06-D3(BJ)": 0.46}, "dipole_e_Å": -0.79}, {"state": "intermediate 1", "is": "a minimum", "energy_eV": 0.47, "lengths_Å": {"Ge46–I75": 2.6, "Ge40–I76": 4.61, "I75–I76": 3.14, "Ge46–Ge40": 4.48}}, {"state": "saddle 2", "is": "a saddle", "energy_eV": 0.73, "lengths_Å": {"Ge46–I75": 2.58, "Ge40–I76": 4.07, "I75–I76": 3.61, "Ge46–Ge40": 4.27}, "angles_deg": {"I76–I75–Ge46": 132, "Ge40–Ge46–I75": 43, "I75–I76–Ge40": 45, "Ge46–Ge40–I76": 86}, "imaginary_wavenumber_per_cm": 16, "stiff_vibrations_per_cm": [2090, 2093], "bonded_neighbours_Å": {"Ge40": "Ge50 2.42, Ge49 2.43, Ge31 2.56, I75 2.98", "Ge46": "I73 2.57, I72 2.57, I75 2.58, Ge39 2.64", "I75": "Ge46 2.58, Ge40 2.98", "I76": "none"}, "loewdin_charges_e": {"Ge40": 0.15, "Ge46": 0.23, "I75": 0.17, "I76": -0.52, "mean of all atoms": 0.03}, "gap_eV": {"r²SCAN+rVV10": 0.43, "HSE06-D3(BJ)": 0.76}, "dipole_e_Å": -0.81}, {"state": "intermediate 2", "is": "a minimum", "energy_eV": 0.71, "lengths_Å": {"Ge46–I75": 2.6, "Ge40–I76": 3.97, "I75–I76": 3.81, "Ge46–Ge40": 4.15}, "other_bonds_since_the_reactants": "Ge40–I75 formed"}, {"state": "saddle 3", "is": "a saddle", "energy_eV": 0.82, "lengths_Å": {"Ge46–I75": 2.63, "Ge40–I76": 3.14, "I75–I76": 3.76, "Ge46–Ge40": 3.98}, "angles_deg": {"I76–I75–Ge46": 110, "Ge40–Ge46–I75": 44, "I75–I76–Ge40": 46, "Ge46–Ge40–I76": 95}, "imaginary_wavenumber_per_cm": 65, "stiff_vibrations_per_cm": [2077, 2112], "bonded_neighbours_Å": {"Ge40": "Ge50 2.43, Ge49 2.46, Ge31 2.95, I75 2.77, I76 3.14", "Ge46": "I72 2.57, I73 2.57, I75 2.63, Ge39 2.69", "I75": "Ge46 2.63, Ge40 2.77", "I76": "Ge40 3.14"}, "loewdin_charges_e": {"Ge40": 0.17, "Ge46": 0.23, "I75": 0.21, "I76": -0.41, "mean of all atoms": 0.03}, "gap_eV": {"r²SCAN+rVV10": 0.53, "HSE06-D3(BJ)": 0.86}, "dipole_e_Å": -0.47}, {"state": "the path's end", "is": "a minimum", "energy_eV": 0.44, "lengths_Å": {"Ge46–I75": 2.73, "Ge40–I76": 2.58, "I75–I76": 3.93, "Ge46–Ge40": 3.99}, "stiff_vibrations_per_cm": [2012, 2048], "bonded_neighbours_Å": {"Ge40": "Ge50 2.45, Ge49 2.50, I76 2.58, I75 2.70", "Ge46": "I73 2.60, I72 2.61, I75 2.73, Ge39 2.94", "I75": "Ge40 2.70, Ge46 2.73", "I76": "Ge40 2.58"}, "loewdin_charges_e": {"Ge40": 0.22, "Ge46": 0.19, "I75": 0.16, "I76": -0.11, "mean of all atoms": 0.03}, "gap_eV": {"r²SCAN+rVV10": 0.39, "HSE06-D3(BJ)": 0.64}, "dipole_e_Å": -0.23, "other_bonds_since_the_reactants": "Ge40–I75 formed, and Ge31–Ge40 parted"}]}, "structures": {"about": "Positions in Å of the reacting groups and the atoms that hold them, with the vacuum along +z. The minima and saddles are r²SCAN+rVV10's. The slab is periodic in its plane, so two bonded atoms may be printed a cell apart.", "the path's start": "Ge31 5.98 8.05 11.74; Ge39 4.07 4.52 14.22; Ge40 6.14 8.08 14.26; Ge46 4.61 6.58 15.56; Ge49 8.20 6.90 14.82; Ge50 6.02 10.43 14.90; I72 6.14 5.66 17.62; I73 2.95 7.51 17.29; I75 7.11 8.59 18.43; I76 7.99 11.18 18.87", "saddle 1": "Ge31 5.98 8.07 11.71; Ge39 4.07 4.62 14.37; Ge40 6.13 8.09 14.20; Ge46 4.56 6.25 16.46; Ge49 8.11 6.82 14.82; Ge50 5.99 10.42 14.90; I72 4.58 4.28 18.20; I73 2.48 7.42 17.50; I75 6.33 8.03 18.04; I76 8.10 9.96 19.09", "saddle 2": "Ge31 5.96 8.08 11.75; Ge39 4.06 4.42 14.33; Ge40 6.27 8.26 14.28; Ge46 3.95 5.60 16.69; Ge49 8.12 6.83 14.95; Ge50 6.08 10.60 14.85; I72 5.44 4.48 18.46; I73 1.76 5.69 18.02; I75 4.84 8.02 16.89; I76 8.07 9.35 17.77", "saddle 3": "Ge31 5.99 8.10 11.99; Ge39 4.07 4.40 14.25; Ge40 6.42 8.36 14.89; Ge46 4.14 5.61 16.65; Ge49 8.22 6.69 15.08; Ge50 6.10 10.77 14.94; I72 6.05 5.04 18.28; I73 2.06 5.43 18.16; I75 4.39 8.23 16.79; I76 7.97 9.14 17.51", "the path's end": "Ge31 6.00 8.09 12.06; Ge39 4.04 4.39 14.12; Ge40 6.70 8.56 15.95; Ge46 4.17 5.59 16.80; Ge49 8.21 6.73 15.15; Ge50 6.11 10.76 15.04; I72 6.15 5.08 18.42; I73 2.09 5.35 18.33; I75 4.30 8.29 17.16; I76 8.02 9.19 18.07"}, "notes_on_the_results": {"doubts": ["By the path's end, Ge31–Ge40 parted too. The equation doesn't show that, and the energies include it.", "In the path's end I75 bridges Ge40 and Ge46, which the equation doesn't show."]}, "run_times": ["r²SCAN+rVV10 relaxation, with the learned potential PET-MAD choosing the steps, 9 runs (72 to 76 atoms): 49 to 285 s each on 16 vCPUs (AMD EPYC, Intel Xeon).", "r²SCAN+rVV10 single point, with a search for lower electronic states, 16 runs (72 to 76 atoms): 172 to 606 s each on 16 vCPUs (AMD EPYC, AMD EPYC 9755, Intel Xeon, Intel Xeon 6975P-C).", "search for the lowest product with the learned potential PET-MAD and D3(BJ), 2 runs (74 to 76 atoms): 132 to 195 s each on 16 vCPUs (AMD EPYC).", "r²SCAN+rVV10 relaxation of a molecule in the DFT code, with the learned potential PET-MAD choosing the steps, 2 runs (2 atoms): 13 s each on 8 vCPUs (AMD EPYC).", "r²SCAN+rVV10 single point of a molecule in the DFT code, with a search for lower electronic states, 2 runs (2 atoms): 11 to 13 s each on 8 vCPUs (AMD EPYC).", "relaxations with the learned potential PET-MAD and D3(BJ) (74 atoms): 116 s on 8 vCPUs (AMD EPYC).", "search for the step's paths with the learned potential PET-MAD and D3(BJ) (76 atoms): 3,690 s on 16 vCPUs (AMD EPYC).", "starts for a second search with the learned potential PET-MAD and D3(BJ) (76 atoms): 156 s on 8 vCPUs (Intel Xeon).", "searches for saddles and their ends with a learned potential, and not DFT (76 atoms): 146 s on one shared H100.", "single points on a second search's paths with the learned potential PET-MAD and D3(BJ) (76 atoms): 38 s on 4 vCPUs (AMD EPYC).", "r²SCAN+rVV10 search for saddles and their ends in the DFT code, with the learned potential PET-MAD choosing the steps (76 atoms): 1,621 s on 16 vCPUs (AMD EPYC).", "first guesses at the step's saddles with the learned potential PET-MAD and D3(BJ) (76 atoms): 244 s on 16 vCPUs (AMD EPYC).", "relaxations with a learned potential, and not DFT (76 atoms): 35 s on one shared H100.", "rev-vdW-DF2 single point of a molecule in the DFT code, with a search for lower electronic states (2 atoms): 9 s on 8 vCPUs (AMD EPYC).", "RPBE single point of a molecule in the DFT code, with a search for lower electronic states (2 atoms): 6 s on 8 vCPUs (AMD EPYC).", "HSE06-D3(BJ) single point of a molecule in the DFT code, with a search for lower electronic states (2 atoms): 19 s on 8 vCPUs (AMD EPYC 9755).", "rev-vdW-DF2 single point, with a search for lower electronic states (74 atoms): 358 s on 16 vCPUs (Intel Xeon).", "RPBE single point, with a search for lower electronic states (74 atoms): 156 s on 16 vCPUs (Intel Xeon).", "HSE06-D3(BJ) single point, with a search for lower electronic states (74 atoms): 23 s on one H100.", "rev-vdW-DF2 single points on 5 structures in the DFT code, with a search for lower electronic states (76 atoms): 614 s on 16 vCPUs (AMD EPYC).", "RPBE single points on 5 structures in the DFT code, with a search for lower electronic states (76 atoms): 1,013 s on 16 vCPUs (Intel Xeon).", "HSE06-D3(BJ) single points on 5 structures in the DFT code, with a search for lower electronic states (76 atoms): 109 s on one H100.", "r²SCAN+rVV10 force constants by finite differences in the DFT code, 6 runs (74 to 76 atoms): 1,403 to 4,010 s each on 16 vCPUs (Intel Xeon).", "r²SCAN+rVV10 force constants by finite differences in the DFT code (2 atoms): 20 s on 8 vCPUs (AMD EPYC).", "single points of a molecule or a capped cluster in HSE06-D3(BJ), ωB97M-V, r²SCAN+rVV10, in a triple-zeta basis, in the DFT code, 6 runs (30 to 32 atoms): 39 to 219 s each on 16 vCPUs (AMD EPYC, Intel Xeon).", "single points of a molecule or a capped cluster in HSE06-D3(BJ), ωB97M-V, r²SCAN+rVV10, in a triple-zeta basis, in the DFT code (2 atoms): 4 s on 8 vCPUs (AMD EPYC)."]}